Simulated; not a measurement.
{"formula": "Ge2SiAs3", "space_group": "C2/m", "property": "band gap under pressure", "method": {"name": "r²SCAN+rVV10, from cells of slightly less and more volume with the shape and atoms relaxed, at 0 K", "program": "dft", "known_error": "In our tests of r²SCAN on nine mostly stiff crystals without moments, the gap's dE/d ln V was on average 1.0 eV from the measured one and its dE/dP 7 meV per GPa, though a soft crystal's error per GPa can be many times that."}, "notes": ["Its molecules, chains or layers are only weakly bound to one another, so the modulus, and any slope per GPa, is rough."], "caution": "Some of these results are doubtful; see the notes after them.", "structure": {"cell": {"a": 16.115, "b": 3.741, "c": 9.607, "beta": 104.11}, "sites": [["Ge", "4i", 0.0685, 0, 0.0895], ["Ge", "4i", 0.2598, 0, 0.7049], ["Si", "4i", 0.371, 0, 0.5799], ["As", "4i", 0.0385, 0, 0.3313], ["As", "4i", 0.3406, 0, 0.3256], ["As", "4i", 0.3428, 0, 0.9547]], "relaxed_in": "r²SCAN+rVV10", "starting_structure": "a calculated one, made by putting other elements into a structure from the Materials Project or the Crystallography Open Database and relaxing it with the learned potential PET-OMat"}, "values": {"gap_slope_with_pressure_meV_per_GPa": null, "gap_slope_with_log_volume_eV": null, "least_direct_gap_slope_with_log_volume_eV": 4.24, "hydrostatic_bulk_modulus_GPa": 22.7}, "ground_state": {"method": "r²SCAN+rVV10", "program": "dft", "energy_above_hull_meV_per_atom": 4, "band_gap_eV": 0.77, "magnetic_order": "none"}, "notes_on_the_results": {"notes": ["With 2% less and more volume (steps of 0.02 in ln V), and the shape and atoms relaxed, the pressure changes by +0.50 and −0.41 GPa, which is a bulk modulus of 22.7 GPa. Each 1% of volume changes a by 0.71%, b by 0.04% and c by 0.47%, and the angles too.", "The r²SCAN+rVV10 gap changes by −79 meV when squeezed and by +92 meV when stretched. Those make no single slope. The squeezed side alone gives a dE/d ln V of 3.95 eV and the stretched side 4.60, and neither counts as a result.", "The least direct gap changes by −85 meV when squeezed and by +84 meV when stretched, so its dE/d ln V is 4.24 eV and its dE/dP is −186.6 meV per GPa.", "The remaining notes are on the crystal's structure and ground state.", "At its size, the gap in r²SCAN+rVV10 is typically 20 to 40% too narrow, by our tests, and can be under half the real one."]}, "run_times": {"this_property": ["r²SCAN+rVV10 relaxation in a fixed cell, 9 runs (12 atoms, 144 k-points): from 10 s (1 step) to 36 s (5 steps) on 16 vCPUs (AMD EPYC), summing to 3.2 min.", "r²SCAN+rVV10 single point with band energies, 3 runs (12 atoms): from 6 s (36 k-points, bands at 40 k-points) to 12 s (96 k-points, bands at 63 k-points) on 16 vCPUs (AMD EPYC), summing to 30 s.", "Together these used 59 vCPU-minutes."]}}